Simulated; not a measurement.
{"formula": "Ba2AuAl4Si3", "space_group": "P-4m2", "property": "Bader charges", "method": {"name": "r²SCAN, with Bader's analysis of the density", "program": "our DFT code", "known_error": "In our tests on over 100 crystals, our DFT code's and VASP's mean charges of an element differed by 0.01 e in the median, and by about 0.3 e at most, in perchlorates, where our DFT code's match a calculation with all the electrons."}, "notes": ["Sites are numbered by element in the order of the structure's list, and are given only where an element's atoms differ by 0.05 e or more.", "A Bader charge is not an oxidation state: in a salt it's usually smaller, and in an alloy it also counts how the atoms share the space.", "Our own script averages the atoms' charges, and gives any maximum of the density on a bond between two like atoms of a non-metal or metalloid to those atoms.", "Electrons between the atoms, as in an electride, count as an atom's unless the density has a maximum there.", "The values leave out spin–orbit coupling."], "structure": {"cell": {"a": 4.579, "c": 10.486}, "sites": [["Ba", "2g", 0, 0.5, 0.2471], ["Au", "1a", 0, 0, 0], ["Al", "1c", 0.5, 0.5, 0.5], ["Al", "1d", 0, 0, 0.5], ["Al", "2g", 0, 0.5, 0.881], ["Si", "1b", 0.5, 0.5, 0], ["Si", "2g", 0, 0.5, 0.6226]], "relaxed_in": "r²SCAN", "starting_structure": "a calculated one from the Alexandria database"}, "values": {"mean_charges_e": {"Ba": 1.2, "Au": -2.01, "Al": 1.41, "Si": -2.0}, "charges_of_unlike_sites_e": {"Al1": 1.31, "Al2": 1.34, "Al3": 1.49, "Si1": -1.5, "Si2": -2.25}, "mean_basin_volumes_Å3": {"Ba": 25.3, "Au": 30.9, "Al": 11.1, "Si": 31.3}}, "ground_state": {"method": "r²SCAN", "program": "our DFT code", "energy_above_hull_meV_per_atom": 90, "magnetic_order": "none"}, "run_times": {"this_property": ["Our DFT code, r²SCAN single point with Bader charges (10 atoms, 384 k-points): 41 s on 4 vCPUs (AMD EPYC)."]}}